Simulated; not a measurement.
{"formula": "ScNbCu", "space_group": "P4/nmm", "property": "relaxed structure and formation energy", "method": {"name": "r²SCAN", "program": "dft", "known_error": "On alloys and other crystals with few anions or none in our tests, it missed measured formation enthalpies by 0.05 eV per atom and volumes by 1.5% on average. Its competing phases and elements may have used any of our builds. Put on one zero, their energies agreed within 0.13 meV per atom in nine of ten, but about one magnetic run in fifty ended in another state."}, "notes": ["A learned potential took the relaxation's first steps, and DFT finished it. No distortion of lower symmetry was looked for, except any that an order of spins or orbitals brings, so the crystal may be unstable against one.", "The hull is built from a list of measured and predicted phases of these elements, in the same method. Most of those were relaxed by a learned potential and then loosely by DFT, which in a few left the potential's cell as it was.", "In our tests the cohesive energies of 22 transition metals missed by 0.4 eV per atom on average, and a compound carries its elements' errors in proportion.", "The states at the Fermi level are averaged over about 0.1 eV.", "The formation energy is relative to hcp Sc (ferromagnetic in r²SCAN, unlike the real metal; the moments lower that metal by about 40 meV per Sc atom), bcc Nb and fcc Cu.", "Our list of phases has no other structure of this formula, so none was compared."], "values": {"formation_energy_eV_per_atom": -0.062, "energy_above_hull_meV_per_atom": 118, "cohesive_energy_eV_per_atom": 4.85, "band_gap_eV": 0.0, "states_at_fermi_level_per_eV_per_atom": 0.71, "unenhanced_sommerfeld_coefficient_mJ_per_K2_per_mol_of_atoms": 1.68, "density_g_per_cm3": 6.39, "volume_Å3_per_atom": 17.45, "magnetic_order": "none", "dimensions_of_bonding": 3, "is_polar": false, "nearest_neighbours_Å": {"Sc–Cu": 2.69, "Nb–Nb": 2.71}, "neighbours": {"Sc": "5 Cu (1 at 2.69 and 4 at 2.77 Å), 5 Nb (4 at 3.05 and 1 at 3.19 Å) and 4 Sc at 3.37 Å", "Nb": "8 Nb (4 at 2.71 and 4 at 3.37 Å), 5 Sc (4 at 3.05 and 1 at 3.19 Å) and 1 Cu at 3.31 Å", "Cu": "5 Sc (1 at 2.69 and 4 at 2.77 Å), 4 Cu at 2.71 Å and 1 Nb at 3.31 Å"}, "lowest_mixture_of_other_formulas": [{"formula": "ScCu", "space_group": "Pm-3m", "share_of_atoms": 0.667, "formation_energy_eV_per_atom": -0.27, "structure_is_from": "the Materials Project"}, {"formula": "Nb", "share_of_atoms": 0.333}], "energy_above_that_mixture_meV_per_atom": 118}, "structure": {"origin_choice": 2, "cell": {"a": 3.374, "c": 9.194}, "sites": [["Sc", "2c", 0.25, 0.25, 0.2232], ["Nb", "2c", 0.25, 0.25, 0.5703], ["Cu", "2c", 0.25, 0.25, 0.9307]], "relaxed_in": "r²SCAN", "before_relaxation": {"source": "a calculated one from the Alexandria database", "space_group": "P4/nmm", "origin_choice": 2, "cell": {"a": 3.395, "c": 9.233}, "sites": [["Sc", "2c", 0.25, 0.25, 0.2254], ["Nb", "2c", 0.25, 0.25, 0.5716], ["Cu", "2c", 0.25, 0.25, 0.9304]]}}, "notes_on_the_results": {"notes": ["No lower state came from starting with parallel or opposed spins."]}, "run_times": {"relaxation_and_ground_state": ["The learned potential PET-MAD, first guess at the structure, which DFT may not use (6 atoms): 8 s on 4 vCPUs (Intel Xeon).", "r²SCAN single point, 10 runs: from 4 s (6 atoms, 288 k-points, light settings) to 17 s (12 atoms, 144 k-points, spin-polarised, light settings) on 4 vCPUs (AMD EPYC), summing to 90 s.", "r²SCAN single point (12 atoms, 144 k-points, spin-polarised, light settings): 7 s on 16 vCPUs (AMD EPYC).", "r²SCAN relaxation (6 atoms, 384 k-points, 7 steps): 11 s on 4 vCPUs (AMD EPYC).", "r²SCAN single point with band energies (6 atoms, 384 k-points, bands at 205 k-points): 9 s on 4 vCPUs (AMD EPYC).", "Together these used 9.7 vCPU-minutes."]}}